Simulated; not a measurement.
{"formula": "HfTi2", "space_group": "P6/mmm", "property": "Bader charges", "method": {"name": "r²SCAN, with Bader's analysis of the density", "program": "our DFT code", "known_error": "In our tests on over 100 crystals, our DFT code's and VASP's mean charges of an element differed by 0.01 e in the median, and by about 0.3 e at most, in perchlorates, where our DFT code's match a calculation with all the electrons."}, "notes": ["A Bader charge is not an oxidation state: in a salt it's usually smaller, and in an alloy it also counts how the atoms share the space.", "Our own script averages the atoms' charges, and gives any maximum of the density on a bond between two like atoms of a non-metal or metalloid to those atoms.", "Electrons between the atoms, as in an electride, count as an atom's unless the density has a maximum there.", "The values leave out spin–orbit coupling."], "caution": "The crystal's structure or ground state is in some doubt; see the notes after the results.", "values": {"mean_charges_e": {"Hf": 0.09, "Ti": -0.05}, "mean_basin_volumes_Å3": {"Hf": 21.5, "Ti": 18.0}}, "structure": {"cell": {"a": 4.738, "c": 2.954}, "sites": [["Hf", "1a", 0, 0, 0], ["Ti", "2d", "1/3", "2/3", 0.5]], "relaxed_in": "r²SCAN", "starting_structure": "a calculated one, made by putting other elements into a structure from the Materials Project or the Crystallography Open Database and relaxing it with the learned potential PET-OMat"}, "ground_state": {"method": "r²SCAN", "program": "our DFT code", "energy_above_hull_meV_per_atom": 0, "magnetic_order": "antiferromagnetic"}, "notes_on_the_results": {"notes": ["The remaining notes are on the crystal's structure and ground state.", "Only some starts reach its moments, and DFT often gives such a metal moments that the real one lacks, so this one's may not be real."]}, "run_times": {"this_property": ["Our DFT code, r²SCAN single point with Bader charges (3 atoms, 4,312 k-points, spin-polarised): 1.8 min on 4 vCPUs (AMD EPYC)."]}}